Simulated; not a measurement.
{"formula": "Tl2Ba3SrCu2HgO10", "space_group": "I4mm", "property": "relaxed structure and formation energy", "method": {"name": "r²SCAN+U (U = 3 eV on Cu)", "program": "dft", "known_error": "On oxides, oxysalts and halides of mono- and divalent Cu in our tests, each left out of the fit of its elements' energies, it missed measured formation enthalpies by 0.02 eV per atom on average. Its competing phases and elements may have used any of our builds. Put on one zero, their energies agreed within 0.13 meV per atom in nine of ten, but about one magnetic run in fifty ended in another state."}, "notes": ["A learned potential took the relaxation's first steps, and DFT finished it. No distortion of lower symmetry was looked for, except any that an order of spins or orbitals brings, so the crystal may be unstable against one.", "The values with spin–orbit coupling rest on a further run, with no atom moved and the spins started along c. All the others leave it out.", "The hull is built from a list of measured and predicted phases of these elements, in the same method. Most of those were relaxed by a learned potential and then loosely by DFT, which in a few left the potential's cell as it was.", "The energies of the metals with a U, and of O₂, F₂ and Cl₂, each have a shift that is fitted to measured formation enthalpies.", "A label such as Tl1 counts that element's sites, in the structure's order.", "Our list of phases has no other structure of this formula, so none was compared.", "The relaxed crystal is itself among the listed phases, one from the Materials Project.", "Its gap is called direct or indirect in the zone of the magnetic cell, which is twice as large as the crystal's primitive cell and folds its bands.", "In our tests on ten oxides and oxychlorides of divalent Cu, the gap in r²SCAN with a U missed measured ones by 0.4 eV on average, and was from 1.0 too narrow to 0.4 too wide.", "r²SCAN+U can choose the wrong magnetic order, or give one to a crystal that really has none.", "Where Cu is beyond divalent, the gap and the moments can be false: r²SCAN with a U gave both to LaCuO₃, whose films are paramagnetic metals (Wang et al., arXiv:2504.07369, 2025)."], "caution": "Some of these results are doubtful; see the notes after them.", "values": {"formation_energy_eV_per_atom": -1.767, "energy_above_hull_meV_per_atom": 11, "band_gap_eV": 0.26, "gap_is_direct": false, "least_direct_gap_eV": 0.71, "density_g_per_cm3": 7.34, "volume_Å3_per_atom": 16.62, "magnetic_order": "antiferromagnetic", "kind_of_order_is_decided_in_this_method": true, "net_moment_μB_per_formula_unit": 0.0, "formation_energy_with_spin_orbit_eV_per_atom": -1.764, "band_gap_with_spin_orbit_eV": 0.29, "dimensions_of_bonding": 3, "is_polar": true, "nearest_neighbours_Å": {"Cu–O": 1.93, "Hg–O": 1.97, "Tl–O": 1.99, "Sr–O": 2.56, "Ba–O": 2.7}, "neighbours": {"Tl1 and Tl2": "6 O (2 at 1.99 to 2.04 and 4 at 2.74 Å, the nearest two 180° apart)", "Ba1": "9 O (4 at 2.71, 4 at 2.87 and 1 at 3.07 Å)", "Ba2 and Ba3": "8 O at 2.70 to 2.90 Å", "Sr": "9 O (4 at 2.56, 4 at 2.84 and 1 at 2.97 Å)", "Cu1": "6 O (4 at 1.93, 1 at 2.78 and 1 at 2.86 Å) [CuO₄ square]", "Cu2": "5 O (4 at 1.93 and 1 at 2.43 Å) [CuO₅ square pyramid; 1 more O at 2.91 Å]", "Hg": "2 O at 1.97 Å (180° apart)", "O1": "1 Tl at 1.99 Å, 1 Cu at 2.78 Å and 4 Ba at 2.87 Å", "O2 and O3": "1 Hg at 1.97 Å and 4 Ba at 2.90 Å", "O4": "1 Tl at 1.99 Å, 1 Cu at 2.43 Å (Tl–O–Cu 180°) and 4 Sr at 2.84 Å", "O5": "5 Tl (1 at 2.04 and 4 at 2.74 Å) and 1 Ba at 3.07 Å", "O6": "5 Tl (1 at 2.04 and 4 at 2.74 Å) and 1 Sr at 2.97 Å", "O7": "2 Cu at 1.93 Å (180° apart) and 4 Ba (2 at 2.70 and 2 at 2.71 Å)", "O8": "2 Cu at 1.93 Å (178° apart), 2 Sr at 2.56 Å and 2 Ba at 2.72 Å"}, "shortest_distances_of_other_pairs_Å": {"Sr–Cu": 3.19, "Ba–Cu": 3.32, "Tl–Tl": 3.53, "Ba–Sr": 3.58, "Ba–Ba": 3.79, "Sr–Sr": 3.86, "Cu–Cu": 3.86, "Hg–Hg": 3.86, "Tl–Sr": 3.89, "Tl–Ba": 3.97}, "lowest_mixture_of_other_formulas": [{"formula": "Ba2CuHgO4", "space_group": "P4/mmm", "share_of_atoms": 0.421, "formation_energy_eV_per_atom": -1.891, "structure_is_from": "the Materials Project"}, {"formula": "Tl2BaO4", "space_group": "Pnma", "share_of_atoms": 0.368, "formation_energy_eV_per_atom": -1.528, "structure_is_from": "the Materials Project"}, {"formula": "SrCuO2", "space_group": "Cmcm", "share_of_atoms": 0.21, "formation_energy_eV_per_atom": -1.993, "structure_is_from": "the Materials Project"}], "energy_above_that_mixture_meV_per_atom": 11}, "structure": {"cell": {"a": 3.864, "c": 42.299}, "sites": [["Tl", "2a", 0, 0, 0], ["Tl", "2a", 0, 0, 0.4471], ["Ba", "2a", 0, 0, 0.568], ["Ba", "2a", 0, 0, 0.6575], ["Ba", "2a", 0, 0, 0.7967], ["Sr", "2a", 0, 0, 0.8815], ["Cu", "2a", 0, 0, 0.1128], ["Cu", "2a", 0, 0, 0.3427], ["Hg", "2a", 0, 0, 0.2271], ["O", "2a", 0, 0, 0.0469], ["O", "2a", 0, 0, 0.1804], ["O", "2a", 0, 0, 0.2738], ["O", "2a", 0, 0, 0.4001], ["O", "2a", 0, 0, 0.4953], ["O", "2a", 0, 0, 0.9517], ["O", "4b", 0, 0.5, 0.1129], ["O", "4b", 0, 0.5, 0.3419]], "relaxed_in": "r²SCAN+U (U = 3 eV on Cu)", "before_relaxation": {"source": "a calculated one from the Materials Project", "space_group": "I4mm", "cell": {"a": 3.901, "c": 42.979}, "sites": [["Tl", "2a", 0, 0, 0], ["Tl", "2a", 0, 0, 0.4465], ["Ba", "2a", 0, 0, 0.5657], ["Ba", "2a", 0, 0, 0.6556], ["Ba", "2a", 0, 0, 0.7939], ["Sr", "2a", 0, 0, 0.8797], ["Cu", "2a", 0, 0, 0.1101], ["Cu", "2a", 0, 0, 0.3403], ["Hg", "2a", 0, 0, 0.2244], ["O", "2a", 0, 0, 0.0475], ["O", "2a", 0, 0, 0.1776], ["O", "2a", 0, 0, 0.2713], ["O", "2a", 0, 0, 0.3988], ["O", "2a", 0, 0, 0.4954], ["O", "2a", 0, 0, 0.9515], ["O", "4b", 0, 0.5, 0.1113], ["O", "4b", 0, 0.5, 0.3393]]}}, "notes_on_the_results": {"notes": ["Through its 6 O, Tl1 shares edges with 8 Tl and 4 Ba, and corners with 4 Tl (Tl–O–Tl 172°), 1 Sr and 1 Cu. Through its 6 O, Tl2 shares edges with 8 Tl and 4 Sr, and corners with 4 Tl (Tl–O–Tl 172°), 1 Ba and 1 Cu. Through its 9 O, Ba1 shares faces with 5 Ba and 4 Cu, edges with 4 Tl, and corners with 1 Tl and 8 Ba. Through its 8 O, Ba2 shares faces with 5 Ba and 4 Cu, and corners with 8 Ba. Through its 8 O, Ba3 shares faces with 4 Ba and 1 Sr, edges with 4 Cu, and corners with 4 Ba and 4 Sr. Through its 9 O, Sr shares faces with 1 Ba, 4 Sr and 4 Cu, edges with 4 Tl, and corners with 1 Tl, 4 Ba and 4 Sr. Through its 6 O, Cu1 shares faces with 8 Ba, and corners with 1 Tl and 4 Cu (Cu–O–Cu 180°). Through its 5 O, Cu2 shares faces with 4 Sr, edges with 4 Ba, and corners with 1 Tl and 4 Cu (Cu–O–Cu 178°). That count leaves out Hg.", "The formation energy is relative to hcp Tl, bcc Ba, fcc Sr (ferromagnetic in r²SCAN, unlike the real metal; the moments lower that metal by about 8 meV per Sr atom), Cu's fitted energy, solid Hg and O₂'s fitted energy.", "Occupations of the d shells' natural orbitals, out of 1 for each spin, with U = 3 eV on Cu: Cu1, majority 1.00 × 3, 0.97 × 2 and minority 1.00 × 3, 0.97, 0.46; Cu2, majority 1.00 × 3, 0.97 × 2 and minority 1.00 × 3, 0.96, 0.45.", "The electrons with a U may settle in several states, and this is the lowest that a search found in this cell.", "Spin–orbit coupling changes the gap by at most a third, and on average narrows the direct gaps by under a third of the least one, so the bands are taken not to be inverted by it. Its band edges weren't searched for again with spin–orbit coupling, so its gap with that may be too wide."]}, "run_times": {"relaxation_and_ground_state": ["The learned potential PET-MAD, first guess at the structure, which DFT may not use (19 atoms): 12 s on 4 vCPUs (AMD EPYC).", "r²SCAN+U single point, 8 runs (19 atoms): from 49 s (81 k-points, light settings) to 1.7 min (81 k-points, spin-polarised, light settings) on 4 vCPUs (Intel Xeon), summing to 11 min.", "r²SCAN+U single point, 15 runs (spin-polarised): from 21 s (38 atoms, 24 k-points, light settings) to 6.2 min (76 atoms, 50 k-points, light settings) on 16 vCPUs, summing to 27 min.", "r²SCAN+U search for the lowest filling of the orbitals, 3 runs (spin-polarised, light settings): from 66 s to 11 min (both of those: 19 atoms, 25 k-points) on 4 vCPUs (Intel Xeon), summing to 16 min.", "r²SCAN+U relaxation, 3 runs (spin-polarised): from 64 s (19 atoms, 121 k-points, 5 steps) to 3.2 min (38 atoms, 77 k-points, 6 steps) on 16 vCPUs (Intel Xeon), summing to 5.5 min.", "r²SCAN+U single point with band energies, 3 runs (38 atoms, spin-polarised): from 82 s (25 k-points, bands at 11 k-points) to 3.0 min (77 k-points, bands at 58 k-points) on 16 vCPUs (Intel Xeon), summing to 6.2 min.", "r²SCAN+U+SOC single point with band energies (38 atoms, 25 k-points, bands at 11 k-points): 3.0 min on 16 vCPUs (Intel Xeon).", "Together these used 13 vCPU-hours."]}}